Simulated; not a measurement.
{"formula": "AgInO2", "space_group": "R-3m", "property": "a calculation that gave no result", "of": {"calculation": "a search for hops in a learned potential", "settings": {"ion": "Ag", "by": "interstitial"}}, "method": {"name": "a search for hops in a learned potential, for the crystal as relaxed in r²SCAN", "program": "UPET 0.3.1, and the DFT code"}, "notes": ["The remaining notes are on the crystal's structure and ground state.", "r²SCAN puts Cu's and Ag's filled d levels too high, so such a compound's gap is typically 0.8 to 1.5 eV too narrow, and can close."], "structure": {"cell": {"a": 3.284, "c": 18.951}, "sites": [["Ag", "3a", 0, 0, 0], ["In", "3b", 0, 0, 0.5], ["O", "6c", 0, 0, 0.11]], "relaxed_in": "r²SCAN", "starting_structure": "a measured one from the Crystallography Open Database"}, "ground_state": {"method": "r²SCAN", "program": "dft", "energy_above_hull_meV_per_atom": 0, "magnetic_order": "none"}, "notes_on_the_results": {"notes": ["No barrier is given for interstitial Ag in all three directions, since the search in the learned potential failed to reach the saddle of a hop that may decide the barrier, and a second search, in PET-OMat, gave no sound path either. So DFT had no sound path to calculate. The search ran in the learned potential PET-MAD, in a supercell of 64 atoms that repeats every 9.9 Å, with the crystal's lattice held. The interstitial and its saddles were then relaxed again in a cell of 256 atoms (16.4 Å), whose energies are given. The potential has no notion of charge. The interstitial can rest in several forms. Form A is at (0.00, 0.00, 0.31), with 3 O at 2.52 Å, 3 more O at 3.14 Å and 4 In at 3.35 to 3.50 Å. Form B, which is 0.02 eV higher, is a pair of Ag atoms 2.61 Å apart that share one Ag site. Energies are counted from the interstitial's lowest form. The interstitial's lowest hops are one from form A to form B, of 1.27 Å along ⟨1 −1 0⟩, with its saddle at 0.02 eV; one from form B to form B, in which 3 atoms move together, by 3.09, 1.34 and 1.27 Å, at 0.02 eV; one from form B to form B, in which the interstitial only turns in place, 2 atoms moving by 1.32 and 1.29 Å, at 0.03 eV; one from form A to form A, of 2.03 Å, at 0.08 eV; one from form A to form A, in which 2 atoms move together, by 1.96 and 1.93 Å, at 0.10 eV. Of 32 candidate hops, 17 were followed to a saddle, and 6 of those proved to be several hops in a row. As the potential relaxes them, without DFT, the hops that it followed to a saddle cross the crystal in all three directions at 4.64 eV, which is at best an upper limit. That figure doesn't count as a value. Halfway along, and roughly relaxed by the potential in the smaller cell, one hop whose saddle wasn't reached lies at 0.81 eV. The search broke down there, so that is no result. Its band had its highest image at 17.95 eV when given up, which is no result either. The search was then repeated with PET-OMat as the potential. As the potential relaxes them, without DFT, the hops that it followed to a saddle cross the crystal in all three directions at 4.41 eV, which is at best an upper limit. That figure doesn't count as a value. Halfway along, and roughly relaxed by the potential in the smaller cell, one hop whose saddle wasn't reached lies at 1.95 eV. The search broke down there, so that is no result. Its band had its highest image at 4.19 eV when given up, which is no result either. Every barrier, place, length and energy here, but the perfect crystal's, comes from structures that the learned potential relaxed and DFT didn't. Fixed settings of the search for hops, unless a run says otherwise: BFGS relaxes the defect's forms to 0.015 eV/Å or for 150 steps, whichever comes first. A band starts with 5 to 9 images between its ends, and has springs of 1 eV/Å² and the improved tangent. FIRE moves it to 0.3 eV/Å or for 25 steps, and then, with its top image climbing and looser limits for the others, to 0.04 eV/Å or for 80 steps. A band that passes a resting place is split there. A top image that hasn't settled is then moved on its own, by BFGS. A hop is given up if its ends relax to other places, if over 0.12 eV/Å is left on its top image, or if an atom jumps over 2.2 Å between images. In a larger cell BFGS relaxes each form and saddle to 0.01 eV/Å or for 110 steps, with a saddle kept from moving along its band. Any band still running 120 minutes into the search is stopped, and so is any relaxation at 180 minutes. In the supercell the potential has 0.03 eV for the saddle that limits its own easiest path, and on the same structures, with no atom moved, a second potential, PET-OMat, has −0.02 eV."]}, "run_times": {"this_calculation": ["The learned potential PET-MAD, relaxations and nudged elastic bands for an interstitial's hops (65 atoms, at least 17 paths, minima and saddles relaxed again with 257 atoms): 99 min on 16 vCPUs (AMD EPYC).", "The learned potential PET-OMat, relaxations and nudged elastic bands for an interstitial's hops (65 atoms, at least 15 paths, minima and saddles relaxed again with 257 atoms): 2.1 h on 16 vCPUs (AMD EPYC).", "Together these used 60 vCPU-hours."]}}